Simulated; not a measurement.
{"formula": "Ho2Sn2O7", "space_group": "Fd-3m", "property": "surface energy and band edges", "of": {"face": "(3 1 1)", "terminations": ["half a plane of O, with 2 Ho (out of Ho3Sn) at 0.28 Å, 2 O at 0.55 Å, O at 1.01 Å and O at 1.45 Å beneath it as cut", "2 O, with HoSn (out of Ho3Sn) at 1.06 Å, half a plane of O at 1.34 Å and O at 1.79 Å beneath it as cut"]}, "method": {"name": "r²SCAN on a slab", "program": "our DFT code"}, "notes": ["The cut isn't flat, but goes round some atoms.", "The cut breaks 15.7 Ho–O (2.24 to 2.48 Å) and 7.9 Sn–O (2.05 Å) bonds per nm², for the two new faces together.", "The slab's two sides differ, so its energy and stress are their means, and any pair of numbers is in the order of the terminations.", "The slab is bare and stoichiometric. A learned potential (PET-OMat) chose its cut.", "The values leave out spin–orbit coupling.", "The remaining notes are on the crystal's structure and ground state.", "Ho is calculated as trivalent, with its 4f electrons held in the core, so their moment and levels are left out. Its PAW file is pslibrary's, regenerated with an added f projector that was set by agreement with VASP.", "The gap in r²SCAN is usually too narrow, but the 4f levels that are left out, above all Pr's and Tb's, can really lie inside a wide gap, and make the real one narrower still.", "The ground state's values with spin–orbit coupling are our DFT code's without it, plus the changes that VASP finds in r²SCAN, since our DFT code can't add it with our PAW files that hold 4f electrons in the core."], "caution": "Some of these results are doubtful; see the notes after them.", "structure": {"origin_choice": 2, "cell": {"a": 10.355}, "sites": [["Ho", "16c", 0, 0, 0], ["Sn", "16d", 0.5, 0.5, 0.5], ["O", "8a", 0.125, 0.125, 0.125], ["O", "48f", 0.4112, 0.125, 0.125]], "relaxed_in": "r²SCAN", "starting_structure": "a calculated one from the Materials Project", "slab": {"atoms": 132, "thickness_A": 18.7, "surface_cell": {"a": 7.32, "b": 12.68, "gamma": 106.8}}}, "values": {"mean_surface_energy_J_per_m2": null, "ionisation_energy_eV": null, "electron_affinity_eV": null}, "ground_state": {"method": "r²SCAN", "program": "our DFT code", "energy_above_hull_meV_per_atom": 0, "magnetic_order_without_4f_moments": "none"}, "notes_on_the_results": {"notes": ["As cut, the slab has an electric field inside, from a polar cut or from charge that passes between its sides, and it wasn't relaxed. Another termination of this face needn't have one. Such a field tilts a slab's levels, and makes its energy depend on its thickness. So its figures are unreliable, and none is given as a value."], "on_the_method": {"known_error": "None applies, since it gives no value."}}, "run_times": {"this_property": ["The learned potential PET-OMat, first guess at the structure, which DFT may not use (22 atoms): 15 s on 4 vCPUs (AMD EPYC).", "The learned potential PET-OMat, screening and relaxations of candidate slabs, 5 runs: from 81 s (at most 128 atoms, 1 face) to 7.6 min (at most 128 atoms, 7 faces) on 16 vCPUs, summing to 17 min.", "Our DFT code, r²SCAN single point, 25 runs: from 17 s (66 atoms, 9 k-points, cell with vacuum) to 25 min (176 atoms, 32 k-points, cell with vacuum) on 16 vCPUs, summing to 2.1 h.", "Our DFT code, r²SCAN single point, 4 runs: from 12 s (22 atoms, 48 k-points) to 44 s (44 atoms, 30 k-points) on 4 vCPUs (AMD EPYC), summing to 1.9 min.", "Our DFT code, r²SCAN relaxation in a fixed cell, 8 runs (cell with vacuum): from 35 s (66 atoms, 6 k-points, 5 steps) to 13 min (176 atoms, 15 k-points, 8 steps) on 16 vCPUs (AMD EPYC), summing to 24 min.", "Our DFT code, r²SCAN single point with band energies, 2 runs (cell with vacuum): 2.1 min (110 atoms, 6 k-points, bands at 14 k-points) and 19 min (176 atoms, 32 k-points, bands at 15 k-points) on 16 vCPUs (AMD EPYC).", "Our DFT code, r²SCAN single point with band energies (22 atoms, 3×3×3 k-mesh, bands at 1 k-point): 9 s on 4 vCPUs (AMD EPYC).", "Our DFT code, HSE06 single point, 3 runs: from 18 s (22 atoms, 3×3×3 k-mesh) to 1.8 h (66 atoms, 4 k-points, cell with vacuum) on 16 vCPUs, summing to 2.7 h.", "Our DFT code, HSE06 single point (110 atoms, 9 k-points, cell with vacuum): 4.8 h on 32 vCPUs (Intel Xeon).", "Our DFT code, r²SCAN single point, 2 runs (22 atoms): 12 s (42 k-points) and 99 s (704 k-points) on 4 vCPUs.", "Together these used 246 vCPU-hours.", "These runs were for 7 cuts of its faces together."]}}